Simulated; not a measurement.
{"formula": "SrCuS2", "space_group": "P4/nmm", "property": "optical response and colour of a metal", "method": {"name": "r²SCAN", "program": "dft", "known_error": "In our tests on 21 metals, its reflectance near 633 nm missed the measured one by 4 percentage points in the median, but by 19 to 28 in copper, TiN and AuAl₂, and in an earlier test by 38 in VN."}, "notes": ["The spectrum is that of independent particles, without local fields or spin–orbit coupling. The free electrons' damping isn't calculated, but taken as 0.1 eV. The transitions between bands are smeared by 0.1 eV, and their lifetimes, which would smooth peaks and dips, are left out.", "A reflectance is a flat surface's at normal incidence, and the colour is that of its mirror reflection in daylight. They and ε are means over polarisations. The film is free-standing and has that mean ε, and the sunlight is AM1.5G. The sphere is far smaller than the wavelength, and a value for a range is a mean over photon energy. The dip is the lowest clear local minimum from 390 to 750 nm, and its place is only rough.", "r²SCAN puts the filled d bands of Cu too high, so any transitions from them begin too low, in a true metal by some tenths of an eV.", "The lowest plasmon is taken as the first energy at which ε₁ rises through zero with an ε₂ under 2, or under 5 if that zero is sharp. The strongest peak of energy loss can lie far higher. Over 8 eV ε₁ often grazes zero, so the plasmon can be many eV wide, and another zero could have counted. Its energy hasn't been tested against measurement."], "values": {"unscreened_plasma_energy_of_free_electrons_eV": 3.47, "least_unscreened_plasma_energy_over_polarisations_eV": 0.79, "polarisation_of_plasmon_and_onset": "across c", "lowest_plasmon_eV": 15.92, "interband_onset_eV": null, "reflectance_percent": {"450 nm": 13, "550 nm": 13, "633 nm": 18, "650 nm": 19}, "permittivity_at_633_nm": {"ε1": 2.2, "ε2": 2.0}, "dip_in_reflectance": {"wavelength_nm": 500, "reflectance_percent": 12}, "interband_ε2": {"0.5 eV": 2.0, "0.75 eV": 1.1, "1 eV": 1.4, "1.25 eV": 1.5, "1.5 eV": 2.1, "2 eV": 1.8, "3 eV": 0.96, "5 eV": 7.6}, "colour_CIELAB": {"L*": 44, "a*": 7, "b*": 3, "C*": 7}, "sunlight_absorbed_by_an_opaque_piece_percent": 68, "daylight_through_a_10_nm_film_percent": 83, "width_of_hyperbolic_range_eV": 0.94, "absorption_of_a_small_sphere_in_water_um2_per_um3": {"400 to 700 nm": 11, "700 to 1350 nm": 19}, "mean_interband_ε2_from_800_to_2500_nm": 1.5}, "structure": {"origin_choice": 2, "cell": {"a": 4.329, "c": 9.03}, "sites": [["Sr", "2c", 0.25, 0.25, 0.3179], ["Cu", "2c", 0.25, 0.25, 0.9026], ["S", "2a", 0.75, 0.25, 0], ["S", "2c", 0.25, 0.25, 0.6452]], "relaxed_in": "r²SCAN", "starting_structure": "a guess, made by putting other elements into another crystal's structure, and relaxing or resizing it with learned potentials"}, "ground_state": {"method": "r²SCAN", "program": "dft", "energy_above_hull_meV_per_atom": 77, "magnetic_order": "none"}, "notes_on_the_results": {"notes": ["The free electrons' plasma energy is 3.47 eV (4.2 across c and 0.8 along c). The plasmon is given for light polarised across c, where the crystal conducts best. That polarisation's ε₁ first rises through zero at 1.84 eV, but with an ε₂ of 3.0 that is too damped to count as a plasmon. With such a loss a zero counts only if its width is under a fifth of its energy, and this one's width is 1.37 eV. The lowest zero that is sharp, or has little loss, is the plasmon at 15.92 eV.", "Up to 8 eV, the mean ε₂ of the transitions between bands has local peaks of 2.3 at 1.7 eV and 9.3 at 5.3 eV. For light polarised across c, the ε₂ of the transitions between bands is already over 1 at 0.3 eV, the lowest energy that is looked at, so no onset is given. But it falls under 1 higher up. Counting only energies below 5 eV, it stays there longest from 0.64 eV, and that stretch ends at 0.87 eV. A clear window, in which it stays under 1 just above the plasmon, is looked for only where the plasmon lies under 5 eV.", "At 633 nm, depending on the polarisation, it reflects 19% across c and 16% along c, a contrast of 2 points by the unrounded values.", "Between 0.5 and 5 eV, a small sphere of it in water absorbs with its most prominent peak at 1.32 eV, where its cross-section for each volume is 39 μm² per μm³ and ε is −3.5 + 2.5i for the polarisation that absorbs most. The sphere's plasmon needs ε₁ near −3.5 and a small ε₂.", "From 0.43 eV to 1.37 eV the crystal is hyperbolic: ε₁ is negative for one polarisation and positive for another, and in both larger in size than ε₂. The loss matters least at 1.00 eV, where ε is −12 + 3.1i across c and 5.2 + 1.6i along c. Its lower end is set by the positive ε₁, and just beyond it ε is 2.3 + 2.4i along c. Its upper end is set by the negative ε₁, and just beyond it ε is −2.5 + 2.6i across c."]}, "run_times": {"this_property": ["r²SCAN single point with independent-particle optics (8 atoms, 384 k-points, 192-point k-mesh for the optics, 101 bands, k·p interpolation between the k-points): 91 s on 4 vCPUs (Intel Xeon)."]}}